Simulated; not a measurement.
{"series": "on α-cristobalite SiO₂(101) with 4.9 single silanols per nm²: first AlMe₂Cl monomer binds at O–H and loses Me as CH₄; and in this step an H atom takes the grafted group's L, as HL", "what_changes": "which ligand L reacts", "about": "These values are gathered from the members' own records, and the series may have further members that aren't given here. A pair of members is compared in the methods that have both. The methods disagree on it if two put it in opposite orders, each by more than any stated margin, and it's otherwise too close to tell if one is within that margin. Signs are counted likewise. A percentage is null where the mean size is within the margin. Agreement between methods doesn't show that they're right.", "quantities": [{"quantity": "the barrier from the lowest earlier minimum on the surface to the saddle, in eV", "methods_and_checks": ["Plane-wave PAW DFT on slabs in VASP 6.6.1, with no zero-point terms. A learned potential proposed the structures, r²SCAN+rVV10 converged them, and any other method is a single point on those. This sort of step hasn't been checked against measurements. Where 17 of our saddles' energies from the gas were set against experiments, mostly for small molecules on silicon and metals, r²SCAN+rVV10 was off by 0.38 eV on average (70% of their mean size), and too low in 16. On the same structures the error was 0.30 eV (55%) in rev-vdW-DF2, 0.28 eV (51%) in RPBE. These checks, and any counts of repeated searches, are from calculations in our DFT code, another code. On our DFT code's structures for 81 cases, VASP's barriers and energies differed from that code's by a mean 0.016 eV in r²SCAN+rVV10 (1.4% of their mean size), by 0.009 eV or less in HSE06-D3(BJ) and RPBE (under 1%), and by 0.031 eV in rev-vdW-DF2 (3%). In the 38 quickest of 64 cases that were repeated whole, r²SCAN+rVV10's values differed by a median 0.013 eV (1%). But three of those searches ended with another path or site, and had values up to fourfold, or 1.5 eV, apart. RPBE has no dispersion term, so can put a state that dispersion binds, as it does a large adsorbed molecule, far too high. The methods' agreement is therefore also counted without it."], "members": [{"member": "Cl", "note": "Its radical was aimed by rule, with no wider search.", "r²SCAN+rVV10": 1.07, "HSE06-D3(BJ)": 1.1, "rev-vdW-DF2": 0.82, "RPBE": 0.8}, {"member": "Me", "r²SCAN+rVV10": 0.87, "HSE06-D3(BJ)": 0.97, "rev-vdW-DF2": 0.71, "RPBE": 0.8}], "agreement": {"margin": 0.03, "all methods but RPBE": {"on_each_member's_sign": {"agree": 2, "disagree": 0}, "on_each_pair's_order": {"agree": 1, "disagree": 0}}, "all methods": {"on_each_member's_sign": {"agree": 2, "disagree": 0}, "on_each_pair's_order": {"agree": 0, "disagree": 0, "too_close_to_tell": 1}}, "HSE06-D3(BJ) against r²SCAN+rVV10": {"on_each_member's_sign": {"agree": 2, "disagree": 0}, "on_each_pair's_order": {"agree": 1, "disagree": 0}, "mean_difference": 0.065, "mean_absolute_difference_as_percent_of_the_mean_size": 6.7, "mean_absolute_difference_in_changes_between_members_as_percent_of_their_mean_size": 35.0}, "rev-vdW-DF2 against r²SCAN+rVV10": {"on_each_member's_sign": {"agree": 2, "disagree": 0}, "on_each_pair's_order": {"agree": 1, "disagree": 0}, "mean_difference": -0.205, "mean_absolute_difference_as_percent_of_the_mean_size": 21.1, "mean_absolute_difference_in_changes_between_members_as_percent_of_their_mean_size": 45.0}, "RPBE against r²SCAN+rVV10": {"on_each_member's_sign": {"agree": 2, "disagree": 0}, "on_each_pair's_order": {"agree": 0, "disagree": 0, "too_close_to_tell": 1}, "mean_difference": -0.17, "mean_absolute_difference_as_percent_of_the_mean_size": 17.5, "mean_absolute_difference_in_changes_between_members_as_percent_of_their_mean_size": 100.0}}}, {"quantity": "the largest rise on the whole way from the reactants to the products, any desorption included, in eV", "methods_and_checks": ["Plane-wave PAW DFT on slabs in VASP 6.6.1, with no zero-point terms. A learned potential proposed the structures, r²SCAN+rVV10 converged them, and any other method is a single point on those. This sort of step hasn't been checked against measurements. Where 17 of our saddles' energies from the gas were set against experiments, mostly for small molecules on silicon and metals, r²SCAN+rVV10 was off by 0.38 eV on average (70% of their mean size), and too low in 16. On the same structures the error was 0.30 eV (55%) in rev-vdW-DF2, 0.28 eV (51%) in RPBE. These checks, and any counts of repeated searches, are from calculations in our DFT code, another code. On our DFT code's structures for 81 cases, VASP's barriers and energies differed from that code's by a mean 0.016 eV in r²SCAN+rVV10 (1.4% of their mean size), by 0.009 eV or less in HSE06-D3(BJ) and RPBE (under 1%), and by 0.031 eV in rev-vdW-DF2 (3%). In the 38 quickest of 64 cases that were repeated whole, r²SCAN+rVV10's values differed by a median 0.013 eV (1%). But three of those searches ended with another path or site, and had values up to fourfold, or 1.5 eV, apart. RPBE has no dispersion term, so can put a state that dispersion binds, as it does a large adsorbed molecule, far too high. The methods' agreement is therefore also counted without it."], "members": [{"member": "Cl", "note": "Its radical was aimed by rule, with no wider search.", "r²SCAN+rVV10": 1.12, "HSE06-D3(BJ)": 1.1, "rev-vdW-DF2": 0.87, "RPBE": 0.88}, {"member": "Me", "r²SCAN+rVV10": 0.87, "HSE06-D3(BJ)": 0.97, "rev-vdW-DF2": 0.71, "RPBE": 0.87}], "agreement": {"margin": 0.03, "all methods but RPBE": {"on_each_member's_sign": {"agree": 2, "disagree": 0}, "on_each_pair's_order": {"agree": 1, "disagree": 0}}, "all methods": {"on_each_member's_sign": {"agree": 2, "disagree": 0}, "on_each_pair's_order": {"agree": 0, "disagree": 0, "too_close_to_tell": 1}}, "HSE06-D3(BJ) against r²SCAN+rVV10": {"on_each_member's_sign": {"agree": 2, "disagree": 0}, "on_each_pair's_order": {"agree": 1, "disagree": 0}, "mean_difference": 0.04, "mean_absolute_difference_as_percent_of_the_mean_size": 6.0, "mean_absolute_difference_in_changes_between_members_as_percent_of_their_mean_size": 48.0}, "rev-vdW-DF2 against r²SCAN+rVV10": {"on_each_member's_sign": {"agree": 2, "disagree": 0}, "on_each_pair's_order": {"agree": 1, "disagree": 0}, "mean_difference": -0.205, "mean_absolute_difference_as_percent_of_the_mean_size": 20.6, "mean_absolute_difference_in_changes_between_members_as_percent_of_their_mean_size": 36.0}, "RPBE against r²SCAN+rVV10": {"on_each_member's_sign": {"agree": 2, "disagree": 0}, "on_each_pair's_order": {"agree": 0, "disagree": 0, "too_close_to_tell": 1}, "mean_difference": -0.12, "mean_absolute_difference_as_percent_of_the_mean_size": 12.1, "mean_absolute_difference_in_changes_between_members_as_percent_of_their_mean_size": 96.0}}}, {"quantity": "the saddle's energy from the gas, in eV", "methods_and_checks": ["Plane-wave PAW DFT on slabs in VASP 6.6.1, with no zero-point terms. A learned potential proposed the structures, r²SCAN+rVV10 converged them, and any other method is a single point on those. This sort of step hasn't been checked against measurements. Where 17 of our saddles' energies from the gas were set against experiments, mostly for small molecules on silicon and metals, r²SCAN+rVV10 was off by 0.38 eV on average (70% of their mean size), and too low in 16. On the same structures the error was 0.30 eV (55%) in rev-vdW-DF2, 0.28 eV (51%) in RPBE. These checks, and any counts of repeated searches, are from calculations in our DFT code, another code. On our DFT code's structures for 81 cases, VASP's barriers and energies differed from that code's by a mean 0.016 eV in r²SCAN+rVV10 (1.4% of their mean size), by 0.009 eV or less in HSE06-D3(BJ) and RPBE (under 1%), and by 0.031 eV in rev-vdW-DF2 (3%). In the 38 quickest of 64 cases that were repeated whole, r²SCAN+rVV10's values differed by a median 0.013 eV (1%). But three of those searches ended with another path or site, and had values up to fourfold, or 1.5 eV, apart. RPBE has no dispersion term, so can put a state that dispersion binds, as it does a large adsorbed molecule, far too high. The methods' agreement is therefore also counted without it."], "members": [{"member": "Cl", "note": "Its radical was aimed by rule, with no wider search.", "r²SCAN+rVV10": 0.98, "HSE06-D3(BJ)": 1.06, "rev-vdW-DF2": 0.73, "RPBE": 0.88}, {"member": "Me", "r²SCAN+rVV10": 0.79, "HSE06-D3(BJ)": 0.94, "rev-vdW-DF2": 0.64, "RPBE": 0.87}], "agreement": {"margin": 0.03, "all methods but RPBE": {"on_each_member's_sign": {"agree": 2, "disagree": 0}, "on_each_pair's_order": {"agree": 1, "disagree": 0}}, "all methods": {"on_each_member's_sign": {"agree": 2, "disagree": 0}, "on_each_pair's_order": {"agree": 0, "disagree": 0, "too_close_to_tell": 1}}, "HSE06-D3(BJ) against r²SCAN+rVV10": {"on_each_member's_sign": {"agree": 2, "disagree": 0}, "on_each_pair's_order": {"agree": 1, "disagree": 0}, "mean_difference": 0.115, "mean_absolute_difference_as_percent_of_the_mean_size": 13.0, "mean_absolute_difference_in_changes_between_members_as_percent_of_their_mean_size": 36.8}, "rev-vdW-DF2 against r²SCAN+rVV10": {"on_each_member's_sign": {"agree": 2, "disagree": 0}, "on_each_pair's_order": {"agree": 1, "disagree": 0}, "mean_difference": -0.2, "mean_absolute_difference_as_percent_of_the_mean_size": 22.6, "mean_absolute_difference_in_changes_between_members_as_percent_of_their_mean_size": 52.6}, "RPBE against r²SCAN+rVV10": {"on_each_member's_sign": {"agree": 2, "disagree": 0}, "on_each_pair's_order": {"agree": 0, "disagree": 0, "too_close_to_tell": 1}, "mean_difference": -0.01, "mean_absolute_difference_as_percent_of_the_mean_size": 10.2, "mean_absolute_difference_in_changes_between_members_as_percent_of_their_mean_size": 94.7}}}, {"quantity": "the adsorption energy, in eV", "methods_and_checks": ["Plane-wave PAW DFT on slabs in VASP 6.6.1, with no zero-point terms. A learned potential proposed the structures, r²SCAN+rVV10 converged them, and any other method is a single point on those. This sort of step hasn't been checked against measurements. Where 17 of our saddles' energies from the gas were set against experiments, mostly for small molecules on silicon and metals, r²SCAN+rVV10 was off by 0.38 eV on average (70% of their mean size), and too low in 16. On the same structures the error was 0.30 eV (55%) in rev-vdW-DF2, 0.28 eV (51%) in RPBE. These checks, and any counts of repeated searches, are from calculations in our DFT code, another code. On our DFT code's structures for 81 cases, VASP's barriers and energies differed from that code's by a mean 0.016 eV in r²SCAN+rVV10 (1.4% of their mean size), by 0.009 eV or less in HSE06-D3(BJ) and RPBE (under 1%), and by 0.031 eV in rev-vdW-DF2 (3%). In the 38 quickest of 64 cases that were repeated whole, r²SCAN+rVV10's values differed by a median 0.013 eV (1%). But three of those searches ended with another path or site, and had values up to fourfold, or 1.5 eV, apart. RPBE has no dispersion term, so can put a state that dispersion binds, as it does a large adsorbed molecule, far too high. The methods' agreement is therefore also counted without it."], "members": [{"member": "Cl", "note": "Its radical was aimed by rule, with no wider search.", "r²SCAN+rVV10": -0.09, "HSE06-D3(BJ)": -0.04, "rev-vdW-DF2": -0.08, "RPBE": 0.08}, {"member": "Me", "r²SCAN+rVV10": -0.07, "HSE06-D3(BJ)": -0.03, "rev-vdW-DF2": -0.07, "RPBE": 0.07}], "agreement": {"margin": 0.03, "all methods but RPBE": {"on_each_member's_sign": {"agree": 1, "disagree": 0, "too_close_to_tell": 1}, "on_each_pair's_order": {"agree": 0, "disagree": 0, "too_close_to_tell": 1}}, "all methods": {"on_each_member's_sign": {"agree": 0, "disagree": 2}, "on_each_pair's_order": {"agree": 0, "disagree": 0, "too_close_to_tell": 1}}, "HSE06-D3(BJ) against r²SCAN+rVV10": {"on_each_member's_sign": {"agree": 1, "disagree": 0, "too_close_to_tell": 1}, "on_each_pair's_order": {"agree": 0, "disagree": 0, "too_close_to_tell": 1}, "mean_difference": 0.045, "mean_absolute_difference_as_percent_of_the_mean_size": 56.2, "mean_absolute_difference_in_changes_between_members_as_percent_of_their_mean_size": null}, "rev-vdW-DF2 against r²SCAN+rVV10": {"on_each_member's_sign": {"agree": 2, "disagree": 0}, "on_each_pair's_order": {"agree": 0, "disagree": 0, "too_close_to_tell": 1}, "mean_difference": 0.005, "mean_absolute_difference_as_percent_of_the_mean_size": 6.2, "mean_absolute_difference_in_changes_between_members_as_percent_of_their_mean_size": null}, "RPBE against r²SCAN+rVV10": {"on_each_member's_sign": {"agree": 0, "disagree": 2}, "on_each_pair's_order": {"agree": 0, "disagree": 0, "too_close_to_tell": 1}, "mean_difference": 0.155, "mean_absolute_difference_as_percent_of_the_mean_size": 193.8, "mean_absolute_difference_in_changes_between_members_as_percent_of_their_mean_size": null}}}, {"quantity": "the reaction energy, in eV", "methods_and_checks": ["Plane-wave PAW DFT on slabs in VASP 6.6.1, with no zero-point terms. A learned potential proposed the structures, r²SCAN+rVV10 converged them, and any other method is a single point on those. This sort of step hasn't been checked against measurements. Where 17 of our saddles' energies from the gas were set against experiments, mostly for small molecules on silicon and metals, r²SCAN+rVV10 was off by 0.38 eV on average (70% of their mean size), and too low in 16. On the same structures the error was 0.30 eV (55%) in rev-vdW-DF2, 0.28 eV (51%) in RPBE. These checks, and any counts of repeated searches, are from calculations in our DFT code, another code. On our DFT code's structures for 81 cases, VASP's barriers and energies differed from that code's by a mean 0.016 eV in r²SCAN+rVV10 (1.4% of their mean size), by 0.009 eV or less in HSE06-D3(BJ) and RPBE (under 1%), and by 0.031 eV in rev-vdW-DF2 (3%). In the 38 quickest of 64 cases that were repeated whole, r²SCAN+rVV10's values differed by a median 0.013 eV (1%). But three of those searches ended with another path or site, and had values up to fourfold, or 1.5 eV, apart. RPBE has no dispersion term, so can put a state that dispersion binds, as it does a large adsorbed molecule, far too high. The methods' agreement is therefore also counted without it."], "members": [{"member": "Cl", "note": "Its radical was aimed by rule, with no wider search.", "r²SCAN+rVV10": 1.03, "HSE06-D3(BJ)": 1.04, "rev-vdW-DF2": 0.79, "RPBE": 0.53}, {"member": "Me", "r²SCAN+rVV10": -0.91, "HSE06-D3(BJ)": -0.84, "rev-vdW-DF2": -1.06, "RPBE": -1.16}], "agreement": {"margin": 0.03, "all methods but RPBE": {"on_each_member's_sign": {"agree": 2, "disagree": 0}, "on_each_pair's_order": {"agree": 1, "disagree": 0}}, "all methods": {"on_each_member's_sign": {"agree": 2, "disagree": 0}, "on_each_pair's_order": {"agree": 1, "disagree": 0}}, "HSE06-D3(BJ) against r²SCAN+rVV10": {"on_each_member's_sign": {"agree": 2, "disagree": 0}, "on_each_pair's_order": {"agree": 1, "disagree": 0}, "mean_difference": 0.04, "mean_absolute_difference_as_percent_of_the_mean_size": 4.1, "mean_absolute_difference_in_changes_between_members_as_percent_of_their_mean_size": 3.1}, "rev-vdW-DF2 against r²SCAN+rVV10": {"on_each_member's_sign": {"agree": 2, "disagree": 0}, "on_each_pair's_order": {"agree": 1, "disagree": 0}, "mean_difference": -0.195, "mean_absolute_difference_as_percent_of_the_mean_size": 20.1, "mean_absolute_difference_in_changes_between_members_as_percent_of_their_mean_size": 4.6}, "RPBE against r²SCAN+rVV10": {"on_each_member's_sign": {"agree": 2, "disagree": 0}, "on_each_pair's_order": {"agree": 1, "disagree": 0}, "mean_difference": -0.375, "mean_absolute_difference_as_percent_of_the_mean_size": 38.7, "mean_absolute_difference_in_changes_between_members_as_percent_of_their_mean_size": 12.9}}}]}